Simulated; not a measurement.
{"formula": "BaSeF", "space_group": "C2/m", "property": "orbital make-up of the electronic states", "method": {"name": "r²SCAN+rVV10, with Löwdin's projections of the states", "program": "our DFT code", "known_error": "In our tests on 61 crystals, our DFT code and VASP agreed within 0.05 eV on a centre and 1 point on a share nine times in ten, but another choice of orbitals often changes a share by 10 to 60% of itself, and typically moves a centre by 0.1 eV, or by 0.3 for an early metal's d and 0.7 for a metal's p."}, "notes": ["Our DFT code projects the states on free atoms' orbitals, made orthogonal by Löwdin's method, and our own script averages over energy, so counts and shares are approximate.", "A shell's centre is the mean energy of the middle 80% of its filled states, over all its element's atoms, and its marks are the means around their 10% and 90% points. Its count includes its share of the bonds, so a formally empty shell has one too.", "What a shell has below the lowest energy that is counted, as in the 2s bands of N, O and F, is left out, so its count can be short.", "Energies are from the valence-band top, and states are counted down to −12 eV, or −17 for Ba 5p. A shell may have gaps between its marks, so its centre is a mean and needn't be a level. Weight in a distant band can pull a mark far out, and the centre too.", "The shares of the highest filled and the lowest empty state are means over any states that are degenerate with them. Those within 0.3 eV can differ, since a flatter band nearby can outweigh that state.", "The rest of the states lies in shells that aren't named, such as most elements' outer s, or in no orbital, as between the atoms. Most metals' empty p shells aren't projected on, so their neighbours' counts and shares take in part of that weight.", "The empty d shell of Ba is projected on for the shares, and not for the counts.", "The d shell of Ba is wide enough to take in part of the neighbours' states, so its weight in the filled states can be too high.", "These states are calculated without spin–orbit coupling, which would split Ba 5p and Se 4p.", "The remaining notes are on the crystal's structure and ground state.", "The gap in r²SCAN+rVV10 is typically 20 to 30% too narrow, by our tests."], "structure": {"cell": {"a": 6.273, "b": 6.371, "c": 7.453, "beta": 103.78}, "sites": [["Ba", "4i", 0.2073, 0, 0.8008], ["Se", "4i", 0.348, 0, 0.3702], ["F", "4g", 0, 0.238, 0]], "relaxed_in": "r²SCAN+rVV10", "starting_structure": "a calculated one, made by putting other elements into a structure from the Materials Project or the Crystallography Open Database and relaxing it with the learned potential PET-OMat"}, "values": {"filled_shells": {"Ba 5p": {"electrons_per_atom": 6.0, "centre_eV": -12.01, "lower_mark_eV": -12.3, "upper_mark_eV": -11.0}, "Se 4p": {"electrons_per_atom": 4.7, "centre_eV": -1.8, "lower_mark_eV": -3.7, "upper_mark_eV": -0.2}, "F 2p": {"electrons_per_atom": 5.7, "centre_eV": -4.49, "lower_mark_eV": -4.8, "upper_mark_eV": -4.0}}, "shares_within_0.3_eV_of_the_valence_band_top_percent": {"Se 4p": 86, "Ba 5d": 8, "F 2p": 2, "the rest": 4}, "shares_within_0.3_eV_of_the_conduction_band_bottom_percent": {"Se 4p": 66, "Ba 5d": 16, "F 2p": 2, "the rest": 16}, "shares_of_the_highest_filled_state_percent": {"Se 4p": 87, "Ba 5d": 9, "F 2p": 2, "the rest": 2}, "shares_of_the_lowest_empty_state_percent": {"Se 4p": 61, "Ba 5d": 24, "F 2p": 2, "the rest": 13}}, "ground_state": {"method": "r²SCAN+rVV10", "program": "our DFT code", "energy_above_hull_meV_per_atom": 0, "magnetic_order": "none"}, "notes_on_the_results": {"notes": ["The highest energy at which Ba 5p holds most of the states is −11.65 eV, and the next band begins 0.75 eV above that."]}, "run_times": {"this_property": ["Our DFT code, r²SCAN+rVV10 single point with density of states, 2 runs (6 atoms, 144 k-points, 1,352-point k-mesh for the density of states): 11 to 13 s each on 16 vCPUs (AMD EPYC).", "Of these, the runs added for the analysis of the shells (methods run: r²SCAN+rVV10) used 2.9 vCPU-minutes.", "Of these, the runs added for the analysis of the band edges (methods run: r²SCAN+rVV10) used 3.5 vCPU-minutes.", "A calculation may also rest on runs that weren't added for it."]}}